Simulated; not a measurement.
{"formula": "MgSn2Se4", "space_group": "C2/m", "property": "Mössbauer parameters", "of": {"nucleus": "119Sn"}, "method": {"name": "r²SCAN+rVV10", "program": "dft", "known_error": "In our tests its isomer shifts missed 27 measured ones by 0.12 mm/s on average, and its splittings were typically a quarter off, and too large for tin(II)."}, "notes": ["The parameters are for atoms at rest. Velocities are for the γ ray of 23.87 keV. The splitting has the sign of eQVzz, for the excited level's tabulated quadrupole moment Q of −132 mb (Stone, IAEA, INDC(NDS)-0833, 2021).", "The isomer shift is against CaSnO₃ or SnO₂, from the density at the nucleus by a straight line that is fitted to the measured shifts of 27 sites. How well it ranks similar crystals hasn't been tested.", "Spin–orbit coupling is left out, which can move the gradients at and beside Sn. In our tests it moved some heavy elements' by next to nothing, and Bi's in Bi₂Se₃ by over half."], "caution": "The crystal's structure or ground state is in some doubt; see the notes after the results.", "values": {"sites": {"Sn": {"isomer_shift_mm_per_s": 3.28, "quadrupole_splitting_mm_per_s": 1.51, "Vzz_1e21_V_per_m2": -18.2, "asymmetry": 0.03, "Vzz_axis": "towards a neighbouring Se"}}}, "structure": {"cell": {"a": 13.996, "b": 4.118, "c": 6.479, "beta": 110.24}, "sites": [["Mg", "2a", 0, 0, 0], ["Sn", "4i", 0.2874, 0, 0.3071], ["Se", "4i", 0.0764, 0, 0.4546], ["Se", "4i", 0.3686, 0, 0.9937]], "relaxed_in": "r²SCAN+rVV10", "starting_structure": "a calculated one from the Alexandria database"}, "ground_state": {"method": "r²SCAN+rVV10", "program": "dft", "energy_above_hull_meV_per_atom": 95, "magnetic_order": "none"}, "notes_on_the_results": {"notes": ["By Löwdin's projections, Sn's valence shell holds 1.78 s and 1.87 p electrons, of which the p orbital along the axis of Vzz holds 0.73 electrons, and the two across it 0.57 each on average. These counts move charge from anions to cations, so they compare only between sites with like neighbours, and to about 0.03 electron. In our tests an imbalance of under 0.2 electron followed the gradient poorly. In a few test crystals an s electron was worth about +3.6 mm/s of shift, and a p electron −0.4.", "The remaining notes are on the crystal's structure and ground state.", "In r²SCAN+rVV10, a gap as narrow as this crystal's is often half the real one, or less."]}, "run_times": {"this_property": ["r²SCAN+rVV10 single point with electric field gradients (7 atoms, 243 k-points): 18 s on 4 vCPUs (AMD EPYC).", "r²SCAN+rVV10 single point (7 atoms, 243 k-points): 24 s on 4 vCPUs (AMD EPYC).", "Together these used 2.8 vCPU-minutes."]}}